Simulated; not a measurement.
{"formula": "Rb4ScNp3Te8", "space_group": "R-3m", "property": "Bader charges", "method": {"name": "r²SCAN+rVV10, with Bader's analysis of the density", "program": "our DFT code", "known_error": "In our tests on over 100 crystals, our DFT code's and VASP's mean charges of an element differed by 0.01 e in the median, and by about 0.3 e at most, in perchlorates, where our DFT code's match a calculation with all the electrons."}, "notes": ["A Bader charge is not an oxidation state: in a salt it's usually smaller, and in an alloy it also counts how the atoms share the space.", "Our own script averages the atoms' charges, and gives any maximum of the density on a bond between two like atoms of a non-metal or metalloid to those atoms.", "The values leave out spin–orbit coupling.", "The remaining notes are on the crystal's structure and ground state.", "A partly filled 5f shell has several states in r²SCAN, and a calculation can end in one that is up to 0.1 eV per atom above the lowest, with another gap and another ranking of the magnetic orders.", "The ground state's moments on neptunium are the spins alone, without the orbital moments that spin–orbit coupling brings. The real moments on neptunium, and their order, may be quite different, or they may vanish.", "The ground state's two gaps alone don't show whether spin–orbit coupling has inverted the bands.", "With moments on an open 5f shell, the gap in r²SCAN+rVV10 was typically one to two thirds of HSE06's in our tests, both without spin–orbit coupling, which may narrow them.", "With spin–orbit coupling a gap in r²SCAN+rVV10 is usually too narrow, unless the bands are inverted, so it needn't be nearer the real one than the gap without.", "r²SCAN+rVV10 can choose the wrong magnetic order, or give one to a crystal that really has none."], "caution": "The crystal's structure or ground state is in some doubt; see the notes after the results.", "structure": {"cell": {"a": 9.082, "c": 25.251}, "sites": [["Rb", "3a", 0, 0, 0], ["Rb", "9e", 0.5, 0, 0], ["Sc", "3b", 0, 0, 0.5], ["Np", "9d", 0.5, 0, 0.5], ["Te", "6c", 0, 0, 0.2364], ["Te", "18h", 0.1586, 0.8414, 0.5666]], "relaxed_in": "r²SCAN+rVV10", "starting_structure": "a calculated one from the Alexandria database"}, "values": {"mean_charges_e": {"Rb": 0.78, "Sc": 1.73, "Np": 1.68, "Te": -1.23}, "mean_basin_volumes_Å3": {"Rb": 29.9, "Sc": 12.6, "Np": 24.1, "Te": 49.6}}, "ground_state": {"method": "r²SCAN+rVV10", "program": "our DFT code", "energy_above_hull_meV_per_atom": 11, "magnetic_order": "ferromagnetic", "kind_of_order_is_decided_in_this_method": false}, "notes_on_the_results": {"notes": ["The remaining notes are on the crystal's structure and ground state.", "The magnetic order is undecided, since the lowest states are too close to rank with confidence.", "The gap depends on the order: in r²SCAN+rVV10 and on the same k-points, another state, with opposed spins and no net moment, has a gap that is 0.10 eV wider."]}, "run_times": {"this_property": ["Our DFT code, r²SCAN+rVV10 single point with Bader charges (16 atoms, 4×4×4 k-mesh, spin-polarised): 3.7 min on 16 vCPUs (AMD EPYC)."]}}